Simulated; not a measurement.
{"formula": "Y2NiPdO6", "space_group": "P2_1/c", "property": "relaxed structure and formation energy", "method": {"name": "r²SCAN+U (U = 2.4 eV on Ni)", "program": "dft", "known_error": "On oxides and halides with a U in our tests, it missed measured formation enthalpies by 0.03 eV per atom and volumes by 1% on average. Its competing phases and elements may have used any of our builds. Put on one zero, their energies agreed within 0.13 meV per atom in nine of ten, but about one magnetic run in fifty ended in another state."}, "notes": ["A learned potential took the relaxation's first steps, and DFT finished it. No distortion of lower symmetry was looked for, except any that an order of spins or orbitals brings, so the crystal may be unstable against one.", "The hull is built from a list of measured and predicted phases of these elements, in the same method. Most of those were relaxed by a learned potential and then loosely by DFT, which in a few left the potential's cell as it was.", "The energies of the metals with a U, and of O₂, F₂ and Cl₂, each have a shift that is fitted to measured formation enthalpies.", "A label such as O1 counts that element's sites, in the structure's order.", "Our list of phases has no other structure of this formula, so none was compared.", "Its gap is called direct or indirect in the zone of the magnetic cell, which is twice as large as the crystal's primitive cell and folds its bands.", "In our tests on oxides of divalent Mn or Ni, the gap in r²SCAN with a U was mostly too narrow, by up to 1.8 eV.", "r²SCAN+U can choose the wrong magnetic order, or give one to a crystal that really has none."], "values": {"formation_energy_eV_per_atom": -2.466, "energy_above_hull_meV_per_atom": 4, "band_gap_eV": 1.81, "gap_is_direct": false, "least_direct_gap_eV": 1.9, "density_g_per_cm3": 6.44, "volume_Å3_per_atom": 11.31, "magnetic_order": "antiferromagnetic", "kind_of_order_is_decided_in_this_method": true, "net_moment_μB_per_formula_unit": 0.0, "dimensions_of_bonding": 3, "is_polar": false, "nearest_neighbours_Å": {"Pd–O": 2.0, "Ni–O": 2.02, "Y–O": 2.23}, "neighbours": {"Y": "8 O at 2.23 to 2.68 Å [1 more O at 3.22 Å]", "Ni": "6 O (2 at 2.02 and 4 at 2.06 Å) [NiO₆ octahedron, angles 87 to 93°]", "Pd": "6 O (2 at 2.00 and 4 at 2.02 Å) [PdO₆ octahedron]", "O1": "1 Pd at 2.02 Å, 1 Ni at 2.06 Å and 3 Y (1 at 2.28, 1 at 2.48 and 1 at 2.66 Å)", "O2": "1 Pd at 2.02 Å, 1 Ni at 2.06 Å and 3 Y (1 at 2.28, 1 at 2.47 and 1 at 2.68 Å)", "O3": "1 Pd at 2.00 Å, 1 Ni at 2.02 Å and 2 Y at 2.23 and 2.27 Å"}, "shortest_distances_of_other_pairs_Å": {"Y–Ni": 3.05, "Y–Pd": 3.06, "Y–Y": 3.71, "Ni–Pd": 3.79}, "lowest_mixture_of_other_formulas": [{"formula": "Y2Pd2O7", "space_group": "Fd-3m", "share_of_atoms": 0.55, "formation_energy_eV_per_atom": -2.241, "structure_is_from": "Alexandria"}, {"formula": "Y2O3", "space_group": "Ia-3", "share_of_atoms": 0.25, "formation_energy_eV_per_atom": -3.96, "structure_is_from": "the Materials Project"}, {"formula": "NiO", "space_group": "Fm-3m", "share_of_atoms": 0.2, "formation_energy_eV_per_atom": -1.234, "structure_is_from": "the Materials Project"}], "energy_above_that_mixture_meV_per_atom": 4}, "structure": {"cell": {"a": 5.266, "b": 5.668, "c": 9.22, "beta": 124.71}, "sites": [["Y", "4e", 0.2261, 0.0774, 0.7492], ["Ni", "2a", 0, 0, 0], ["Pd", "2d", 0.5, 0, 0.5], ["O", "4e", 0.1304, 0.1909, 0.442], ["O", "4e", 0.2568, 0.6972, 0.4399], ["O", "4e", 0.371, 0.044, 0.2512]], "relaxed_in": "r²SCAN+U (U = 2.4 eV on Ni)", "before_relaxation": {"source": "a calculated one from the Alexandria database", "space_group": "P2_1/c", "cell": {"a": 5.332, "b": 5.72, "c": 9.338, "beta": 124.72}, "sites": [["Y", "4e", 0.225, 0.0769, 0.7488], ["Ni", "2a", 0, 0, 0], ["Pd", "2d", 0.5, 0, 0.5], ["O", "4e", 0.1291, 0.192, 0.4406], ["O", "4e", 0.253, 0.6969, 0.4378], ["O", "4e", 0.3735, 0.0463, 0.2511]]}}, "notes_on_the_results": {"notes": ["Through its 8 O, Y shares faces with 1 Ni and 1 Pd, edges with 4 Y, 2 Ni and 2 Pd, and corners with 6 Y, 1 Ni and 1 Pd. Through its 6 O, Ni shares faces with 2 Y, edges with 4 Y, and corners with 2 Y and 6 Pd. Through its 6 O, Pd shares faces with 2 Y, edges with 4 Y, and corners with 2 Y and 6 Ni.", "The formation energy is relative to hcp Y (ferromagnetic in r²SCAN, unlike the real metal; the moments lower that metal by about 40 meV per Y atom), Ni's fitted energy, fcc Pd (ferromagnetic in r²SCAN, unlike the real metal; the moments lower that metal by about 10 meV per Pd atom) and O₂'s fitted energy.", "The relaxed crystal is itself among the listed phases, one from Alexandria.", "Occupations of the d shells' natural orbitals, out of 1 for each spin, with U = 2.4 eV on Ni: Ni, majority 1.00 × 2, 0.99, 0.97 × 2 and minority 0.99 × 3, 0.17, 0.16."]}, "run_times": {"relaxation_and_ground_state": ["The learned potential PET-OMat, first guess at the structure, which DFT may not use (20 atoms): 9 s on 4 vCPUs (AMD EPYC).", "r²SCAN+U single point, 5 runs (20 atoms, 48 k-points): from 13 s (light settings) to 35 s (spin-polarised) on 4 vCPUs (AMD EPYC), summing to 1.9 min.", "r²SCAN+U single point, 10 runs (spin-polarised): from 8 s (20 atoms, 48 k-points, light settings) to 41 s (40 atoms, 96 k-points) on 16 vCPUs (AMD EPYC), summing to 3.2 min.", "r²SCAN+U relaxation (20 atoms, 48 k-points, spin-polarised, 5 steps): 12 s on 16 vCPUs (AMD EPYC).", "r²SCAN+U single point with band energies, 3 runs (40 atoms, 96 k-points, spin-polarised): from 56 s (bands at 21 k-points) to 74 s (bands at 61 k-points) on 16 vCPUs (AMD EPYC), summing to 3.1 min.", "Together these used 1.9 vCPU-hours."]}}